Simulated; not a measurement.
{"material": "amorphous SiO₂/largely crystalline HfO₂ with an oxide layer of 75% Yb and 25% Ta", "family": "dipole layers between amorphous silica and largely crystalline hafnia", "design": {"dopant": "Yb", "codopant": "Ta", "share": 25}, "added_cations_1e14_per_cm2": {"Ta": 1.81, "Yb": 5.44}, "method": "Learned potentials made this structure. NEP89 quenched the two films, and PET-MAD relaxed them, and then, with every mass set to 25 u, melted the middle of the stack at 5000 K, held it at 3200 K for 4.5 ps, cooled it to 1400 K in 9 ps and then to 100 K, and relaxed it. r²SCAN in VASP at 420 eV (PAW, Γ point, dipole correction) then relaxed it for up to 12 steps, towards 0.12 eV/Å. Atoms tagged 0 stayed where the potentials put them, and those tagged 2 moved as one body. A threshold shift is the vacuum step of a blank, which is the same stack with a layer of HfO₂, less this stack's. The learned potential is poor for open 4f shells, so it melted Lu in place of Yb, and only the DFT relaxation tells the two apart. There Yb is trivalent, with its 4f electrons held in the core, so their levels are left out of the gap. Our DFT code has no PAW file of Eu, Gd or Yb with 4f in the core, so VASP calculated these cells. The undoped ones are our DFT code's.", "check_against_measurements": "This method missed its check: for six elements, differences between mean shifts were 0.32 V off, where 0.25 was allowed and predicting no change gives 0.44. That supports a large change's direction, and not its size. The other quantities are unchecked. No measured shift was compared for Yb.", "limits": "There is no silicon channel, gate metal or fixed charge, and the layer was put at the interface by hand. The potentials have no explicit long-range electrostatics. PET-MAD's energies favour large dipoles more than r²SCAN's do, so it probably exaggerates differences between layers. The slab's free faces can set its gap. The melt's height is fixed by an assumed volume for each oxide, which the added thickness mostly repeats.", "note": "This is one small glass. Its step scatters from glass to glass by 0.6 to 1.2 V, depending on the layer, so only the mean of many is a prediction. A state's shares are of its weight inside VASP's PAW spheres, and another division would give other shares.", "zero_of_the_shifts": "The blank only adds HfO₂ to HfO₂, which should shift nothing, yet its vacuum step lies 0.26 ± 0.05 V from that of the stack with no layer, for an unknown cause. So the zero of these shifts is unsure by about that much, and those from the blank were mostly more negative than the measured ones.", "threshold_shift_of_all_cells_V": {"mean": 0.003, "standard_error": 0.075, "cells": 128, "mean_from_the_stack_with_no_layer": 0.268}, "r2SCAN": {"vacuum_step_hafnia_less_silica_eV": -2.368, "slab_gap_eV": 3.676, "highest_filled_state_shares": {"O": 0.99, "Si": 0.0, "Hf": 0.0, "Yb": 0.01, "Ta": 0.0}, "lowest_empty_state_shares": {"O": 0.13, "Si": 0.0, "Hf": 0.82, "Yb": 0.0, "Ta": 0.05}, "threshold_shift_V": 1.314, "largest_force_left_eV_per_angstrom": 0.173, "dopants": {"Ta": {"effective_coordination_number": 5.31, "oxygen_bond_angstrom": 1.971, "share_of_its_oxygens_on_Si": 0.09, "share_of_its_oxygens_on_Hf": 0.73}, "Yb": {"effective_coordination_number": 5.32, "oxygen_bond_angstrom": 2.193, "share_of_its_oxygens_on_Si": 0.41, "share_of_its_oxygens_on_Hf": 0.67}}, "Si_O_Si_bridges": 41, "oxygens_on_one_Si": 14, "O_O_bonds": 0}, "structure_from_the_learned_potentials": {"cell_angstrom": [10.5, 10.5, 29.0], "elements": "O Si O O O Si Si Si Si O O Si O O Si O O Si O O O Si O O O O O Si Si Si O O O O O Si O Si O Si O O O Si Si O O O Si Si O O Si O Si O O O O O O Si O O Si O O O O O O Si Hf O O Hf O Hf O Hf O O Hf O Hf O O O O O Hf Hf Hf O O Hf O O O Hf O Hf O Hf O O O O Hf Hf Hf Hf O Hf O O O Hf O O O O O Hf O Hf O O O O Hf O O O O Hf O O O O O Hf O O Yb O Yb O O Yb Ta Ta O Yb O O O Yb O O O O O O O Yb", "tags": "0001011010000111101011011110001101000101110000011001111010000110010101112222112111222211111122212211222211112211122221122121221111122111212222111111111111111111111111", "positions_angstrom": [[9.705, 2.914, 5.142], [5.353, 4.503, 6.553], [2.316, 9.972, 5.667], [6.165, 3.778, 10.605], [0.91, 6.389, 7.483], [9.506, 6.258, 13.132], [5.282, 10.136, 11.517], [0.956, 6.766, 5.883], [2.204, 9.481, 11.717], [6.154, 0.969, 7.748], [7.594, 1.298, 5.58], [10.492, 2.656, 8.292], [0.578, 3.699, 7.197], [7.993, 8.406, 10.31], [6.119, 2.153, 10.638], [1.387, 7.318, 9.83], [0.753, 8.283, 18.549], [9.18, 1.547, 5.919], [5.256, 9.949, 9.891], [6.654, 5.392, 6.174], [1.152, 4.437, 14.425], [7.572, 9.064, 16.926], [1.204, 1.643, 8.67], [8.969, 9.491, 16.148], [8.204, 7.086, 12.573], [7.642, 1.667, 10.334], [3.463, 5.594, 14.446], [7.882, 5.614, 7.179], [3.874, 9.891, 6.203], [2.011, 6.292, 8.668], [1.308, 10.462, 12.634], [6.602, 6.228, 9.9], [5.508, 2.968, 6.036], [3.303, 3.069, 13.418], [10.183, 0.298, 5.569], [0.75, 9.684, 6.132], [4.953, 0.424, 5.501], [7.992, 7.031, 9.486], [9.308, 1.839, 7.517], [2.774, 4.096, 14.499], [9.97, 0.406, 10.03], [5.698, 1.194, 11.901], [0.666, 5.363, 5.06], [6.073, 1.426, 6.183], [3.725, 6.947, 6.366], [9.153, 5.271, 6.334], [5.13, 4.514, 8.174], [1.444, 5.018, 9.602], [0.396, 6.115, 10.391], [10.303, 4.247, 5.876], [4.221, 5.457, 5.908], [9.812, 3.047, 9.709], [0.84, 0.109, 9.154], [9.392, 6.243, 9.794], [6.328, 4.735, 9.309], [3.804, 10.355, 7.768], [1.926, 9.911, 10.162], [2.442, 7.147, 5.43], [4.506, 8.368, 6.128], [0.769, 9.697, 7.766], [0.193, 8.203, 5.666], [7.84, 8.571, 11.95], [6.255, 9.025, 12.168], [7.91, 7.113, 7.83], [4.909, 0.551, 8.717], [2.166, 8.018, 12.389], [7.689, 4.542, 8.4], [4.842, 1.908, 9.6], [3.37, 6.848, 7.962], [3.743, 10.08, 12.108], [0.189, 5.975, 11.976], [9.255, 1.782, 10.621], [0.842, 6.666, 23.501], [0.834, 2.664, 21.933], [0.842, 5.189, 22.117], [4.34, 1.412, 23.514], [10.342, 7.177, 14.213], [2.916, 9.367, 16.443], [2.592, 5.515, 23.933], [0.946, 3.25, 19.743], [5.817, 3.804, 20.228], [6.147, 9.186, 20.27], [6.09, 4.075, 22.407], [6.092, 0.264, 23.94], [0.839, 1.409, 23.513], [7.838, 10.442, 22.119], [7.193, 0.024, 17.588], [2.714, 3.986, 20.383], [2.605, 9.261, 20.302], [3.392, 0.737, 15.805], [4.288, 5.074, 19.348], [4.487, 1.882, 19.902], [7.841, 6.665, 23.504], [4.337, 7.912, 21.926], [0.84, 10.444, 22.112], [9.903, 3.0, 13.968], [2.589, 2.706, 23.888], [7.836, 2.665, 21.928], [5.673, 6.595, 19.837], [1.035, 10.191, 19.498], [6.093, 7.955, 23.881], [7.84, 1.413, 23.512], [4.341, 10.44, 22.125], [2.59, 4.073, 22.412], [9.555, 3.738, 20.324], [3.03, 6.626, 19.907], [9.636, 9.702, 20.286], [6.75, 5.341, 15.812], [6.09, 9.327, 22.409], [9.59, 9.33, 22.398], [4.349, 8.192, 19.69], [2.029, 7.173, 14.244], [0.869, 1.681, 14.507], [4.341, 6.66, 23.508], [2.584, 7.958, 23.879], [9.583, 2.709, 23.89], [7.836, 7.915, 21.919], [0.95, 6.82, 19.871], [9.556, 6.592, 20.343], [9.592, 5.52, 23.931], [4.34, 5.189, 22.118], [7.416, 2.994, 17.6], [9.591, 7.96, 23.869], [7.777, 10.343, 19.57], [4.337, 2.661, 21.928], [2.589, 9.326, 22.404], [2.044, 1.46, 19.818], [9.462, 3.546, 16.131], [9.481, 6.017, 16.876], [4.034, 8.376, 17.764], [7.726, 6.945, 19.856], [9.592, 0.265, 23.929], [6.091, 5.513, 23.932], [4.382, 5.578, 17.547], [8.99, 1.441, 19.058], [7.736, 3.09, 19.63], [2.586, 0.263, 23.932], [1.074, 2.723, 17.781], [7.84, 5.192, 22.116], [0.843, 7.914, 21.915], [6.087, 2.706, 23.883], [9.589, 4.077, 22.412], [6.449, 1.374, 19.938], [1.555, 0.13, 17.581], [2.743, 1.132, 13.746], [7.742, 5.171, 18.796], [8.715, 1.492, 16.774], [1.25, 9.099, 15.242], [6.526, 8.166, 16.203], [4.999, 6.674, 15.921], [8.067, 4.756, 16.873], [2.802, 1.846, 17.366], [2.841, 3.405, 16.038], [10.412, 7.863, 16.504], [3.96, 3.088, 18.409], [8.034, 8.359, 18.429], [8.78, 1.47, 14.696], [0.884, 4.697, 16.658], [9.628, 2.143, 12.151], [1.653, 6.67, 16.237], [0.943, 5.123, 18.831], [4.031, 0.649, 18.381], [3.658, 8.209, 14.985], [8.814, 9.631, 12.592], [9.044, 4.818, 13.657], [10.108, 10.325, 14.022]]}, "structure_after_r2SCAN": {"cell_angstrom": [10.5, 10.5, 29.0], "elements": "O Si O O O Si Si Si Si O O Si O O Si O O Si O O O Si O O O O O Si Si Si O O O O O Si O Si O Si O O O Si Si O O O Si Si O O Si O Si O O O O O O Si O O Si O O O O O O Si Hf O O Hf O Hf O Hf O O Hf O Hf O O O O O Hf Hf Hf O O Hf O O O Hf O Hf O Hf O O O O Hf Hf Hf Hf O Hf O O O Hf O O O O O Hf O Hf O O O O Hf O O O O Hf O O O O O Hf O O Yb O Yb O O Yb Ta Ta O Yb O O O Yb O O O O O O O Yb", "tags": "0001011010000111101011011110001101000101110000011001111010000110010101112222112111222211111122212211222211112211122221122121221111122111212222111111111111111111111111", "positions_angstrom": [[9.705, 2.914, 5.142], [5.353, 4.503, 6.553], [2.316, 9.972, 5.667], [6.166, 3.795, 10.604], [0.91, 6.389, 7.483], [9.418, 6.331, 13.034], [5.259, 10.187, 11.521], [0.956, 6.766, 5.883], [2.182, 9.581, 11.673], [6.154, 0.969, 7.748], [7.594, 1.298, 5.58], [10.492, 2.656, 8.292], [0.578, 3.699, 7.197], [7.941, 8.48, 10.222], [6.101, 2.177, 10.624], [1.375, 7.355, 9.794], [0.487, 8.488, 18.38], [9.18, 1.547, 5.919], [5.249, 9.97, 9.905], [6.654, 5.392, 6.174], [1.03, 4.632, 14.314], [7.333, 9.272, 16.787], [1.204, 1.643, 8.67], [8.753, 9.707, 16.065], [8.155, 7.167, 12.447], [7.614, 1.658, 10.323], [3.313, 5.774, 14.358], [7.882, 5.614, 7.179], [3.874, 9.891, 6.203], [2.011, 6.292, 8.668], [1.307, 10.632, 12.53], [6.597, 6.244, 9.895], [5.508, 2.968, 6.036], [3.213, 3.288, 13.261], [10.183, 0.298, 5.569], [0.75, 9.684, 6.132], [4.953, 0.424, 5.501], [7.976, 7.06, 9.471], [9.308, 1.839, 7.517], [2.65, 4.269, 14.374], [9.951, 0.402, 9.992], [5.658, 1.25, 11.91], [0.666, 5.363, 5.06], [6.073, 1.426, 6.183], [3.725, 6.947, 6.366], [9.153, 5.271, 6.334], [5.13, 4.514, 8.174], [1.444, 5.041, 9.629], [0.39, 6.162, 10.375], [10.303, 4.247, 5.876], [4.221, 5.457, 5.908], [9.801, 3.05, 9.701], [0.83, 0.115, 9.128], [9.374, 6.282, 9.812], [6.325, 4.751, 9.306], [3.804, 10.355, 7.768], [1.945, 9.948, 10.112], [2.442, 7.147, 5.43], [4.506, 8.368, 6.128], [0.769, 9.697, 7.766], [0.193, 8.203, 5.666], [7.812, 8.655, 11.851], [6.248, 9.093, 12.164], [7.91, 7.113, 7.83], [4.909, 0.551, 8.717], [2.03, 8.131, 12.332], [7.689, 4.542, 8.4], [4.823, 1.918, 9.592], [3.37, 6.848, 7.962], [3.721, 10.126, 12.1], [0.183, 6.061, 11.97], [9.229, 1.771, 10.582], [0.569, 6.906, 23.29], [0.56, 2.904, 21.722], [0.568, 5.429, 21.906], [4.067, 1.652, 23.302], [10.184, 7.246, 14.157], [2.678, 9.518, 16.278], [2.318, 5.755, 23.722], [0.678, 3.459, 19.554], [5.594, 4.054, 20.064], [5.839, 9.472, 20.092], [5.816, 4.315, 22.196], [5.818, 0.504, 23.728], [0.565, 1.649, 23.302], [7.564, 10.682, 21.908], [6.926, 0.234, 17.433], [2.418, 4.231, 20.197], [2.344, 9.484, 20.105], [3.233, 0.864, 15.674], [4.043, 5.284, 19.209], [4.262, 2.056, 19.739], [7.567, 6.905, 23.292], [4.063, 8.153, 21.714], [0.567, 10.684, 21.9], [9.822, 3.126, 13.857], [2.315, 2.946, 23.676], [7.562, 2.905, 21.716], [5.42, 6.83, 19.692], [0.767, 10.395, 19.299], [5.819, 8.195, 23.67], [7.566, 1.654, 23.3], [4.068, 10.68, 21.913], [2.317, 4.314, 22.2], [9.286, 3.952, 20.129], [2.773, 6.848, 19.708], [9.364, 9.922, 20.102], [6.526, 5.546, 15.593], [5.816, 9.567, 22.198], [9.316, 9.57, 22.186], [4.09, 8.414, 19.502], [1.835, 7.27, 14.137], [0.84, 1.883, 14.362], [4.067, 6.9, 23.297], [2.31, 8.198, 23.667], [9.309, 2.95, 23.678], [7.562, 8.155, 21.707], [0.695, 7.026, 19.696], [9.303, 6.798, 20.179], [9.318, 5.76, 23.72], [4.066, 5.429, 21.907], [7.176, 3.192, 17.414], [9.317, 8.2, 23.657], [7.506, 10.565, 19.402], [4.063, 2.901, 21.717], [2.315, 9.566, 22.192], [1.737, 1.66, 19.643], [9.265, 3.713, 15.977], [9.254, 6.2, 16.701], [3.828, 8.544, 17.575], [7.477, 7.112, 19.669], [9.318, 0.505, 23.718], [5.817, 5.754, 23.72], [4.196, 5.753, 17.417], [8.741, 1.647, 18.876], [7.48, 3.312, 19.428], [2.312, 0.503, 23.721], [0.883, 2.95, 17.601], [7.566, 5.432, 21.905], [0.569, 8.154, 21.704], [5.814, 2.946, 23.671], [9.315, 4.317, 22.201], [6.222, 1.62, 19.752], [1.337, 0.336, 17.402], [2.725, 1.335, 13.598], [7.483, 5.383, 18.586], [8.474, 1.664, 16.615], [1.018, 9.268, 15.092], [6.317, 8.373, 16.021], [4.774, 6.887, 15.794], [7.833, 4.943, 16.662], [2.592, 2.029, 17.199], [2.724, 3.54, 15.881], [10.167, 8.051, 16.32], [3.724, 3.267, 18.292], [7.741, 8.556, 18.29], [8.717, 1.604, 14.562], [0.648, 4.914, 16.508], [9.616, 2.126, 12.117], [1.46, 6.885, 16.147], [0.663, 5.338, 18.667], [3.793, 0.814, 18.277], [3.429, 8.377, 14.85], [8.805, 9.714, 12.464], [8.909, 4.889, 13.504], [10.066, 10.544, 13.83]]}, "run_times": ["melt and quench of 2 cells with the learned potential PET-MAD, 64 runs (166 atoms): 2,061 to 5,567 s each on 4 vCPUs (AMD EPYC, Intel Xeon).", "r²SCAN relaxation in VASP, 128 runs (166 atoms): 935 to 7,889 s each on 16 vCPUs (AMD EPYC, Intel Xeon).", "HSE06 single point in VASP, 4 runs (166 atoms): 1,552 to 1,945 s each on 16 vCPUs (AMD EPYC)."]}